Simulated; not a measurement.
{"formula": "LaCuO3", "space_group": "Ama2", "property": "Raman spectrum", "method": {"name": "harmonic modes at Γ, from force constants, Born charges and Raman tensors by perturbation theory in r²SCAN, with Placzek's formula for a powder's areas at 532 nm and 300 K, off resonance", "program": "The DFT code, with our own scripts for the modes, their symmetries and their areas", "known_error": "In our tests on 40 insulators, half of 110 measured Raman lines were met within 1.4%, and nine in ten within 7%; the line of largest area was the one that is measured strongest in 8 of 10 crystals (whose spectra we took from memory), and no efficiency was set against a measured one."}, "notes": ["Strongest means of largest area. Widths aren't calculated, and a narrow line may stand taller.", "Only a few kinds of bond are examined in naming a mode's motion, so it may also stretch others.", "The remaining notes are on the crystal's structure and ground state.", "In our tests on oxides and fluorides of Cu or Ag that is beyond divalent, the gap in r²SCAN was typically 45 to 65% narrower than HSE06's, which may itself be too wide."], "caution": "Some of these results are doubtful; see the notes after them.", "structure": {"cell": {"a": 5.423, "b": 12.742, "c": 4.024}, "sites": [["La", "4b", 0.25, 0.1642, 0], ["Cu", "4b", 0.25, 0.4239, 0.1439], ["O", "4a", 0, 0, 0.8568], ["O", "8c", 0.0178, 0.3345, 0.9909]], "relaxed_in": "r²SCAN", "starting_structure": "a calculated one from the Alexandria database"}, "values": {"lines_allowed_by_symmetry": 27, "strongest_line_cm-1": 663, "strongest_line_percent_of_area": 30, "strongest_line_efficiency_1e-9_per_cm_per_sr": 2500, "total_efficiency_1e-9_per_cm_per_sr": 8300, "lines": [{"frequency_cm-1": 110, "symmetry": "B2", "area_percent_of_strongest": "<1", "kinetic_energy_and_motion": "La 92%"}, {"frequency_cm-1": 127, "symmetry": "A1", "area_percent_of_strongest": 3, "kinetic_energy_and_motion": "La 68%, Cu 21%"}, {"frequency_cm-1": 131, "symmetry": "A2", "area_percent_of_strongest": "<1", "kinetic_energy_and_motion": "La 63%, O 20%, Cu 18%"}, {"frequency_cm-1": 153, "symmetry": "A1", "area_percent_of_strongest": 3, "kinetic_energy_and_motion": "La 64%, Cu 29%"}, {"frequency_cm-1": 179, "symmetry": "B1", "area_percent_of_strongest": 4, "kinetic_energy_and_motion": "La 40%, Cu 37%, O 23%"}, {"frequency_cm-1": 180, "symmetry": "B2", "area_percent_of_strongest": 4, "kinetic_energy_and_motion": "Cu 69%, La 25%"}, {"frequency_cm-1": 195, "symmetry": "B2", "area_percent_of_strongest": 1, "kinetic_energy_and_motion": "Cu 51%, La 25%, O 24%"}, {"frequency_cm-1": 197, "symmetry": "A2", "area_percent_of_strongest": "<1", "kinetic_energy_and_motion": "O 55%, La 34%"}, {"frequency_cm-1": 217, "symmetry": "A1", "area_percent_of_strongest": 12, "kinetic_energy_and_motion": "Cu 53%, O 39%"}, {"frequency_cm-1": 248, "symmetry": "B1", "area_percent_of_strongest": 2, "kinetic_energy_and_motion": "O 96%"}, {"frequency_cm-1": 260, "symmetry": "A2", "area_percent_of_strongest": 2, "kinetic_energy_and_motion": "O 92%"}, {"frequency_cm-1": 281, "symmetry": "B1", "area_percent_of_strongest": 81, "kinetic_energy_and_motion": "O 98%"}, {"frequency_cm-1": 305, "symmetry": "A1", "area_percent_of_strongest": 5, "kinetic_energy_and_motion": "O 72%, Cu 24%"}, {"frequency_cm-1": 316, "symmetry": "B2", "area_percent_of_strongest": 4, "kinetic_energy_and_motion": "O 89%"}, {"frequency_cm-1": 353, "symmetry": "A2", "area_percent_of_strongest": 1, "kinetic_energy_and_motion": "O 58%, Cu 41%"}, {"frequency_cm-1": 395, "symmetry": "A2", "area_percent_of_strongest": 1, "kinetic_energy_and_motion": "O 99%"}, {"frequency_cm-1": 414, "symmetry": "B2", "area_percent_of_strongest": 1, "kinetic_energy_and_motion": "O 84%, Cu 15%"}, {"frequency_cm-1": 424, "symmetry": "B1", "area_percent_of_strongest": 7, "kinetic_energy_and_motion": "O 90%"}, {"frequency_cm-1": 444, "symmetry": "A1", "area_percent_of_strongest": 37, "kinetic_energy_and_motion": "O 92%"}, {"frequency_cm-1": 471, "symmetry": "A1", "area_percent_of_strongest": 9, "kinetic_energy_and_motion": "O 75%, Cu 25%"}, {"frequency_cm-1": 512, "symmetry": "B1", "area_percent_of_strongest": 15, "kinetic_energy_and_motion": "O 99%; stretches Cu–O"}, {"frequency_cm-1": 513, "symmetry": "B2", "area_percent_of_strongest": 6, "kinetic_energy_and_motion": "O 97%"}, {"frequency_cm-1": 581, "symmetry": "B1", "area_percent_of_strongest": 4, "kinetic_energy_and_motion": "O 74%, Cu 26%; stretches Cu–O"}, {"frequency_cm-1": 593, "symmetry": "A2", "area_percent_of_strongest": 6, "kinetic_energy_and_motion": "O 77%, Cu 23%; stretches Cu–O"}, {"frequency_cm-1": 609, "symmetry": "B2", "area_percent_of_strongest": 6, "kinetic_energy_and_motion": "O 90%; stretches Cu–O"}, {"frequency_cm-1": 637, "symmetry": "B2", "area_percent_of_strongest": 18, "kinetic_energy_and_motion": "O 89%; stretches Cu–O"}, {"frequency_cm-1": 663, "symmetry": "A1", "area_percent_of_strongest": 100, "kinetic_energy_and_motion": "O 85%; stretches Cu–O"}], "optical_modes_by_where_symmetry_allows_them": {"Raman": "6A2", "Raman and infrared": "7A1 + 6B1 + 8B2"}, "mean_electronic_permittivity": 6.16}, "ground_state": {"method": "r²SCAN", "program": "dft", "energy_above_hull_meV_per_atom": 23, "magnetic_order": "none"}, "notes_on_the_results": {"notes": ["The line at 281 cm⁻¹ is 81% as strong as the strongest, so a small error could make them change places.", "In the vibration at 663 cm⁻¹, with the largest move of an atom taken as 0.1 Å, the first-order changes of length include −0.02 to +0.12 Å for Cu–O (1.81 to 1.87 Å long, and changing most at 1.81) and −0.07 to 0.00 Å for La–O (2.45 to 2.56 Å long, and changing most at 2.45).", "For the three strongest lines, the sites with at least 15% of the kinetic energy are: O2 (85%) in the A1 line at 663 cm⁻¹; O2 (90%) in the B1 line at 281 cm⁻¹; O2 (90%) in the A1 line at 444 cm⁻¹. An element's sites are numbered in the structure's order.", "With a least direct gap of only 1.38 eV in r²SCAN, the Raman strengths are rough, and in our test a gap of 1.2 eV gave ZnO the wrong strongest line. They grow fast as a gap narrows, so any error in the gap shows in them, and a laser of 2.33 eV that is near the real gap, or above it, gives other strengths, by resonance.", "Polar modes are given at their transverse frequencies, with only the Raman area that is scattered within about 15 cm⁻¹ of those. Their longitudinal and oblique waves scatter at other frequencies, up to 678 cm⁻¹, and are left out of the lines, the total and the shares.", "A separate calculation of its harmonic spectrum, by frozen waves, found no imaginary mode at its own wavevectors.", "The remaining notes are on the crystal's structure and ground state.", "The crystal lies 23 meV per atom above another structure of this formula, a measured one (COD 1551940) in space group R-3c."]}, "run_times": {"this_property": ["r²SCAN DFPT Γ-point phonons, permittivity and Born charges with their ground state (10 atoms, 162 k-points, further k-points of its own for the field's response): 39 s on 16 vCPUs (AMD EPYC).", "r²SCAN DFPT Raman tensors and χ⁽²⁾ with their ground state (10 atoms, 180 k-points, further k-points of its own for the field's response): 70 s on 16 vCPUs (AMD EPYC).", "Together these used 29 vCPU-minutes."]}}